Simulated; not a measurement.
{"step": "CO* → C* + O*", "face": "RhAl(110)", "about": "Part of a network of reactions for the thermal atomic layer deposition of RhAl on itself. The slab was cut from the crystal at rev-vdW-DF2's lattice (a = 2.990 Å), and is 6.4 Å thick, with its lowest 50% of atoms held and Al and Rh outermost. In rev-vdW-DF2 it had the lowest surface energy of 8 endings of 5 low-index faces that aren't polar, each in its smallest cell, at chemical potentials midway between those of the film's equilibria with its two neighbouring solids. In rev-vdW-DF2's tests of this slab with Cl, CO and an adatom, a finer k-mesh than the energies' moved an energy of adsorption by up to 0.04 eV (2.3%), a wider cell (where the site was the same) by 0.009 eV (0.5%), and more held layers by 0.06 eV (3.7%), where the percentages are of those energies' mean size.", "method": "Plane-wave PAW DFT in our DFT code. rev-vdW-DF2 made the structures and vibrations, from starts that learned potentials proposed, and r²SCAN+rVV10, optB88-vdW and RPBE are single points on those structures. optB88-vdW is close kin to rev-vdW-DF2, so their agreement shows little, and RPBE has no dispersion, so it binds large fragments too weakly. A star marks what is adsorbed. Each fragment is alone in its cell on a clean face, where a film that grows is crowded and rough. Energies are electronic, with no zero-point energy unless they say so. The slab is Al32Rh32, with its lowest 32 atoms held, in a cell of 1.01 nm² by 22.5 Å, with a dipole correction. Its k-mesh is 2×2 shifted for structures and 3×3 for energies, which are extrapolated from a Gaussian smearing of 0.2 eV. Each energy had a search for lower electronic states. rev-vdW-DF2's also tested for a magnet, and the other methods have spin only where it found one. Wavenumbers are with the slab held still, so by the reduced mass the stretch of a bond to one of its atoms is too low, by up to about half where that atom is much the lighter. Reactants and products are each at their lowest found, and apart, from runs that aren't among those timed here. Free molecules and solids were relaxed in rev-vdW-DF2 too, in cells and meshes of their own, and each method has one cutoff for them and the slab. Atoms count as bonded within 1.22 times the sum of their covalent radii plus 0.1 Å, and hollows of different stacking aren't told apart.", "search": "The learned potential PET-MAD began 18 scans and 40 guesses with the bonds half made, and refined the lowest, which it also tried at 24 other places. Another learned potential climbed from 32 copies of the lowest tops. DFT tried 1 of the lowest paths, and a lower one may exist. Moves between sites and conformers are taken to be faster than the step. One calculator jumped between all these structures, which is the likely cause of any warning on its trajectory's energy.", "known_errors": ["Against 15 barriers of small molecules on Ru, Rh, Ir and NiAl, derived from measurements (three are those of functionals that match molecular beams, one of them RPBE), the mean absolute error was 0.41 eV (46% of the mean size) in rev-vdW-DF2, 0.50 (55%) in r²SCAN+rVV10, 0.35 (39%) in optB88-vdW and 0.16 (18%) in RPBE. On average rev-vdW-DF2 put the 7 from the gas 0.56 eV (77%) too low, the 5 splittings on the surface 0.29 eV (31%) too low and the 3 recombinations 0.28 eV (22%) too high. In rev-vdW-DF2, 29 differences between them of over 0.2 eV (0.87 on average) were 58% off, and 86% had the right sign. So rev-vdW-DF2 missed our pass mark (0.2 eV and 25%, with differences under 50% off and 85% right in sign). RPBE met it. Trends between faces are barely tested. No measured case had a halogen, a precursor or a large ligand, or was on Mo or a silicide.", "A random 162 steps were searched again on PET-MAD alone, about three times as hard and from another seed. In rev-vdW-DF2 its top was over 0.1 eV lower (about 14% of a typical barrier) in 24, and that much higher in 11. Only 10 of the lower ones were converged saddles that lead to the products, and those were at most 0.5 eV lower.", "As a test of the program alone, VASP made r²SCAN+rVV10 single points on the same structures for 1099 steps of smaller fragments without spin. Its barriers differed from our DFT code's by a mean 0.004 eV (0.6% of their mean size), and by at most 0.03."], "outcome": "The top is a saddle that was converged on DFT's forces, with a negative curvature along its mode. DFT relaxations from its two sides gave the structures before and after it. Those could stop at 0.05 eV/Å, so either may be a shelf and no true minimum.", "top_above_the_reactants_eV": {"rev-vdW-DF2": 2.69, "r²SCAN+rVV10": 2.88, "optB88-vdW": 2.67, "RPBE": 3.08, "range": "0.41 eV, 14% of their mean size (0.21 eV without RPBE)"}, "top_above_the_free_molecule_eV": {"rev-vdW-DF2": 0.81, "r²SCAN+rVV10": 0.81, "optB88-vdW": 0.86, "RPBE": 1.56, "range": "0.75 eV, 74% of their mean size (0.05 eV without RPBE)", "signs": "agree"}, "reaction_energy_eV": {"rev-vdW-DF2": 1.41, "r²SCAN+rVV10": 1.41, "optB88-vdW": 1.26, "RPBE": 1.98, "range": "0.72 eV, 48% of their mean size (0.15 eV without RPBE)", "signs": "agree"}, "rates": {"about": "By transition-state theory, at kT/h over the highest in free energy of the top and the two sides, with no tunnelling, diffusion or count of equivalent paths. Where two fragments meet, a constant is per site, and is to be multiplied by both coverages. The adsorbate's atoms vibrate harmonically on a rigid slab, with imaginary modes and those under 50 cm⁻¹ raised to that, which understates the entropy of what is loosely bound.", "°C": [200, 300, 400], "forward": {"rev-vdW-DF2_zero_point_change_to_the_top_eV": -0.08, "rev-vdW-DF2_prefactor_over_the_top_at_300_°C_per_s": "6.9e+11", "log10_rate_constant_per_s": {"rev-vdW-DF2": [-16.0, -11.1, -7.7], "r²SCAN+rVV10": [-17.9, -12.7, -9.0], "optB88-vdW": [-15.8, -10.9, -7.5], "RPBE": [-20.1, -14.5, -10.6], "range": [4.3, 3.6, 3.1], "range_without_RPBE": [2.1, 1.8, 1.5]}}, "backward": {"rev-vdW-DF2_zero_point_change_to_the_top_eV": -0.04, "rev-vdW-DF2_prefactor_over_the_top_at_300_°C_per_s": "7.7e+12", "log10_rate_constant_per_s": {"rev-vdW-DF2": [-0.4, 1.9, 3.6], "r²SCAN+rVV10": [-2.3, 0.4, 2.3], "optB88-vdW": [-1.7, 0.9, 2.7], "RPBE": [1.5, 3.6, 5.0], "range": [3.8, 3.2, 2.7], "range_without_RPBE": [1.9, 1.5, 1.3]}}, "from_the_gas": {"about": "Of an ideal gas that is trapped at every collision, and then either leaves or takes this step, on 15 sites a nm².", "collisions_per_site_and_s_at_10_Pa": [15000.0, 14000.0, 13000.0], "log10_chance_per_collision": {"rev-vdW-DF2": [-12.3, -10.8, -9.7], "r²SCAN+rVV10": [-12.4, -10.8, -9.7], "optB88-vdW": [-12.9, -11.2, -10.1], "RPBE": [-20.3, -17.4, -15.3], "range": [8.0, 6.6, 5.6], "range_without_RPBE": [0.6, 0.4, 0.4]}}}, "in_rev-vdW-DF2": {"apart": {"CO*": "C to 1 Rh", "C*": "C to 2 Al and 2 Rh", "O*": "O to 2 Al and 1 Rh"}, "along_the_path": {"before": {"eV_against_the_top_on_the_structures_mesh": -2.39, "parting_C1–O2_Å": 1.18, "bonded": "C to 2 Rh"}, "top": {"eV_against_the_top_on_the_structures_mesh": 0.0, "parting_C1–O2_Å": 1.78, "bonded": "C to 1 Al and 2 Rh; O to 2 Al and 1 Rh"}, "after": {"eV_against_the_top_on_the_structures_mesh": -1.29, "parting_C1–O2_Å": 3.21, "bonded": "C to 1 Al and 2 Rh; O to 2 Al and 1 Rh"}}, "at_the_top": {"bonds_to_the_slab_Å": {"C1–Rh(s)": [1.91, 1.93], "C1–Al(s)": [2.42], "O2–Al(s)": [1.84, 2.06], "O2–Rh(s)": [2.31]}, "own_bonds_Å": {"C1–O2": 1.78}, "bader_charge_e": -1.51, "bader_charges_e": {"C1": -0.27, "O2": -1.25}, "work_function_eV": {"clean": 5.05, "with_it": 5.17}, "d_band_centre_of_the_bonded_atoms_when_clean_eV": -1.61, "largest_move_of_a_slab_atom_Å": 0.25, "wavenumbers_cm-1": "474i 212 309 456 481 526", "structure_Å": "C1 0.00 0.00 1.15; O2 0.55 -1.69 1.24; Al(s) 1.84 -1.13 0.05; Rh(s) 0.72 1.30 -0.06; Rh(s) -1.13 -0.89 -0.14; Al(s) 0.01 -3.36 0.15"}}, "notes": ["No barrier was sought between the gas and its adsorbed state."], "run_times": ["a search for a fragment's poses with the learned potential PET-MAD (66 atoms): 90 s on 16 vCPUs (AMD EPYC).", "a search for a step's saddles with the learned potential PET-MAD (66 atoms): 640 s on 16 vCPUs (Intel Xeon).", "rev-vdW-DF2 search for a saddle and its ends in our DFT code, with the learned potential PET-MAD choosing the steps (66 atoms): 278 s on 16 vCPUs (AMD EPYC).", "rev-vdW-DF2 relaxation of a slab in our DFT code (64 atoms): 21 s on 16 vCPUs (AMD EPYC).", "rev-vdW-DF2 single point on a slab in our DFT code, with a search for lower electronic states, 3 runs (64 to 66 atoms): 12 to 186 s each on 16 vCPUs (AMD EPYC).", "r²SCAN+rVV10 single point on a slab in our DFT code, with a search for lower electronic states, 2 runs (64 to 66 atoms): 55 to 323 s each on 16 vCPUs (AMD EPYC, Intel Xeon).", "optB88-vdW single point on a slab in our DFT code, with a search for lower electronic states, 2 runs (64 to 66 atoms): 19 to 26 s each on 16 vCPUs (AMD EPYC).", "RPBE single point on a slab in our DFT code, with a search for lower electronic states, 2 runs (64 to 66 atoms): 16 to 26 s each on 16 vCPUs (AMD EPYC).", "searches for saddles and their ends with a learned potential, and not DFT (66 atoms): 16 s on one shared H100.", "rev-vdW-DF2 force constants of an adsorbate by finite differences in our DFT code (66 atoms): 114 s on 16 vCPUs (AMD EPYC)."]}